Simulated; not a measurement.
{"formula": "CaFeO2Br", "space_group": "C2/m", "property": "effective masses", "method": {"name": "r²SCAN+U without spin–orbit coupling or phonons, as the bare bands' conductivity masses, averaged over each edge's carriers at 300 K", "program": "The DFT code and BoltzTraP2 26.3.1"}, "notes": ["A carrier's mass is the harmonic mean over directions.", "The distance to the next band is the least at one k-point, among the states within 0.1 eV of the edge.", "The masses are averaged over magnetic domains.", "The moments are held in their order, which a real crystal may have lost at 300 K. Another order, even of nearly the same energy, can halve or double a heavy mass.", "Values are capped at 50 mₑ. A heavier mass is only rough, and the interpolation's noise can make it far too light.", "These masses can depend strongly on the U, and with the same U two codes differed by a quarter in one of our tests. Real carriers in such a crystal may hop as small polarons, which are left out.", "The remaining notes are on the crystal's structure and ground state.", "In our tests on oxides, the gap in r²SCAN with a U missed measured ones by 0.5 eV on average, and was about as often too wide as too narrow.", "r²SCAN+U can choose the wrong magnetic order, or give one to a crystal that really has none."], "caution": "Some of these results are doubtful; see the notes after them.", "values": {"electron_mass_mₑ": 46, "electron_masses_by_direction_mₑ": {"along a": 27, "along b": 40, "normal to the ab plane": "over 50"}, "electron_density_of_states_mass_mₑ": 16, "effective_density_of_conduction_states_at_300_K_per_cm3": 1.6e+21, "distance_to_the_next_conduction_band_of_its_spin_eV": 0.01, "hole_mass_mₑ": 35, "hole_masses_by_direction_mₑ": {"along b": 17, "at 15° from [10−1]": "over 50", "at 21° from the normal to the ab plane": "over 50"}, "hole_density_of_states_mass_mₑ": 16, "effective_density_of_valence_states_at_300_K_per_cm3": 1.6e+21, "distance_to_the_next_valence_band_of_its_spin_eV": 0.35}, "structure": {"cell": {"a": 10.21, "b": 3.845, "c": 9.024, "beta": 102.97}, "sites": [["Ca", "4i", 0.1057, 0, 0.2796], ["Fe", "4i", 0.3632, 0, 1.0021], ["O", "4i", 0.1824, 0, 0.049], ["O", "4i", 0.4755, 0, 0.8448], ["Br", "4i", 0.1622, 0, 0.6284]], "relaxed_in": "r²SCAN+U (U = 2.5 eV on Fe)", "starting_structure": "a calculated one, made by putting other elements into a structure from the Materials Project or the Crystallography Open Database and relaxing it with the learned potential PET-OMat"}, "ground_state": {"method": "r²SCAN+U", "program": "dft", "energy_above_hull_meV_per_atom": 0, "magnetic_order": "antiferromagnetic"}, "notes_on_the_results": {"notes": ["Electrons: 26.8 mₑ along a, 40.1 along b and 320 normal to the ab plane, with a harmonic mean of 45.8. Their density-of-states mass, with all bands and valleys, is 16.2 mₑ. At the edge's own wavevector, the next band of its spin lies 0.14 eV higher. Among the states within 0.1 eV of the edge, that vertical distance falls to about 0.01 eV.", "Holes: 16.8 mₑ along b, 53 at 15° from [10−1] and 130 at 21° from the normal to the ab plane, with a harmonic mean of 34.8. Their density-of-states mass, with all bands and valleys, is 16.3 mₑ. At the edge's own wavevector, the next band of its spin lies 0.62 eV lower. Among the states within 0.1 eV of the edge, that vertical distance falls to about 0.35 eV.", "The magnetic cell is twice as large as the crystal's primitive cell. That folds the bands, so the next band can be the same one, brought from another wavevector."], "on_the_method": {"known_error": "We have no test on magnets or on bands as narrow as its electrons' and holes', whose masses depend strongly on the functional and the U, and whose real carriers often hop as small polarons."}}, "run_times": {"this_property": ["r²SCAN+U single point with band energies, 4 runs (20 atoms, 140 k-points, spin-polarised): from 23 s (bands at 101 k-points) to 91 s (bands at 320 k-points) on 16 vCPUs, summing to 4.5 min.", "BoltzTraP2, band interpolation and Boltzmann transport (20 atoms, 20 bands, 147 irreducible k-points): 10 s on 4 vCPUs (Intel Xeon).", "Together these used 73 vCPU-minutes."]}}